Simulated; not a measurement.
{"formula": "Ti3Co4As4", "space_group": "Pm", "property": "magnetic ground state among collinear orders", "method": {"name": "r²SCAN", "program": "dft", "known_error": "On metals of V to Ni other than oxides and halides in our tests, it told rightly whether a magnet has a net moment or is an antiferromagnet in 82 of 96, made strong magnets' net moments 14% too large on average, and gave moments to 13 of 22 that have no magnetic order. Its competing phases and elements may have used any of our builds. Put on one zero, their energies agreed within 0.13 meV per atom in nine of ten, but about one magnetic run in fifty ended in another state."}, "notes": ["The moments are spins alone, and a site's is that within a sphere whose radius is about 0.4 of its atom's shortest bond.", "A label such as Ti2 counts that element's sites, in the structure's order.", "r²SCAN puts the magnetic metals Cr, Fe and Co too low in energy beside many of their compounds, so one that has been made can seem unstable, most of all where that element is among its competing phases.", "Plain r²SCAN's moments in the antiferromagnetic metals that we tested were about right where the measured ones are large, but 1 to 2 μB too high where those are about 2 μB or less. Plain r²SCAN also gives moments, small or large, to many metals that have no magnetic order."], "caution": "Some of these results are doubtful; see the notes after them.", "values": {"magnetic_order": "antiferromagnetic", "kind_of_order_is_decided_in_this_method": false, "net_moment_μB_per_formula_unit": 0.0, "site_moments_μB": {"Ti2": [0.05, -0.05], "Ti3": [0.12, -0.12], "Co1": [0.77, -0.77], "Co2": [0.71, -0.71], "Co3": [1.07, -1.07], "Co4": [0.92, -0.92]}, "list_of_orders": [{"order": "the ground state's order (spins opposed in none of the Co1–Co4 pairs at 2.62 Å, none of the Co3–Co3 pairs at 3.73 Å, all of the Co1–Co2 pairs at 3.93 Å, none of the Co3–Co4 pairs at 3.95 Å, none at 4.10 Å and all at 5.25 Å)", "energy_meV_per_magnetic_atom": -0.6}, {"order": "parallel spins", "energy_meV_per_magnetic_atom": 0}, {"order": "spins opposed in all of the Co3–Co3 pairs at 3.73 Å, none of the Co3–Co4 pairs at 3.95 Å, none at 4.10 Å and none at 5.25 Å (1.1 μB on only half of the Co)", "energy_meV_per_magnetic_atom": 15.3}, {"order": "spins opposed in all of the Co1–Co4 pairs at 2.62 Å, none of the Co3–Co3 pairs at 3.73 Å, none of the Co1–Co2 pairs at 3.93 Å, all of the Co3–Co4 pairs at 3.95 Å, none at 4.10 Å and none at 5.25 Å (0.4 to 1.0 μB on Co)", "energy_meV_per_magnetic_atom": 34}]}, "structure": {"cell": {"a": 6.088, "b": 3.731, "c": 6.932, "beta": 90.67}, "sites": [["Ti", "1a", 0, 0, 0], ["Ti", "1a", 0.4902, 0, 0.8664], ["Ti", "1b", 0.5387, 0.5, 0.4869], ["Co", "1a", 0.3994, 0, 0.2397], ["Co", "1a", 0.8716, 0, 0.6308], ["Co", "1b", 0.1807, 0.5, 0.7421], ["Co", "1b", 0.6696, 0.5, 0.1235], ["As", "1a", 0.2393, 0, 0.5456], ["As", "1a", 0.7802, 0, 0.3093], ["As", "1b", 0.2822, 0.5, 0.0769], ["As", "1b", 0.7875, 0.5, 0.8035]], "relaxed_in": "r²SCAN", "starting_structure": "a calculated one from the Open Quantum Materials Database"}, "ground_state": {"method": "r²SCAN", "program": "dft", "energy_above_hull_meV_per_atom": 134}, "notes_on_the_results": {"notes": ["By their coarse meshes of k-points, the list's energies can be several meV off.", "The magnetic order is undecided, since the lowest states are too close to rank with confidence. One of them has a net moment of 3.3 μB per formula unit, and the values are for another. Spins are parallel out to 3.73 Å, and opposed in all of the Co1–Co2 pairs at 3.93 Å and in none of the Co3–Co4 pairs at 3.96 Å.", "This is the lowest state found from 33 collinear starts. The list's distances and energies, per Co, are from rougher runs with fewer k-points, on the structure relaxed from parallel spins. With the two compared states relaxed and with the full k-points, this state lies 1.4 meV per Co below parallel spins. The list leaves out further states, from +16.7 up."]}}